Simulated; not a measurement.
{"material": "amorphous SiO₂/largely crystalline HfO₂ with an oxide layer of 75% Mg and 25% Ga", "family": "dipole layers between amorphous silica and largely crystalline hafnia", "design": {"dopant": "Ga", "codopant": "Mg", "share": 75}, "added_cations_1e14_per_cm2": {"Ga": 1.81, "Mg": 5.44}, "method": "Learned potentials made this structure. NEP89 quenched the two films, and PET-MAD relaxed them, and then, with every mass set to 25 u, melted the middle of the stack at 5000 K, held it at 3200 K for 4.5 ps, cooled it to 1400 K in 9 ps and then to 100 K, and relaxed it. r²SCAN at 500 eV (PAW, Γ point, dipole correction) then relaxed it for up to 12 steps, towards 0.12 eV/Å. Atoms tagged 0 stayed where the potentials put them, and those tagged 2 moved as one body. The undoped stacks' and crystalline oxides' values were calculated beforehand in the DFT code, with the same PAW files. A threshold shift is the vacuum step of a blank, which is the same stack with a layer of HfO₂, less this stack's.", "check_against_measurements": "This method missed its check: for six elements, differences between mean shifts were 0.32 V off, where 0.25 was allowed and predicting no change gives 0.44. That supports a large change's direction, and not its size. The other quantities are unchecked. No measured shift was compared for Ga.", "limits": "There is no silicon channel, gate metal or fixed charge, and the layer was put at the interface by hand. The potentials have no explicit long-range electrostatics. PET-MAD's energies favour large dipoles more than r²SCAN's do, so it probably exaggerates differences between layers. The slab's free faces can set its gap. The melt's height is fixed by an assumed volume for each oxide, which the added thickness mostly repeats.", "note": "This is one small glass. Its step scatters from glass to glass by 0.6 to 1.2 V, depending on the layer, so only the mean of many is a prediction. A state's shares are as the DFT code divides it among the atoms, and another division would give other shares.", "zero_of_the_shifts": "The blank only adds HfO₂ to HfO₂, which should shift nothing, yet its vacuum step lies 0.26 ± 0.05 V from that of the stack with no layer, for an unknown cause. So the zero of these shifts is unsure by about that much, and those from the blank were mostly more negative than the measured ones. This layer's mean shift is negative from the blank and positive from the stack with no layer, so the calculation doesn't show which way it moves a threshold.", "threshold_shift_of_all_cells_V": {"mean": -0.257, "standard_error": 0.077, "cells": 128, "mean_from_the_stack_with_no_layer": 0.007}, "r2SCAN": {"vacuum_step_hafnia_less_silica_eV": 0.316, "slab_gap_eV": 3.387, "highest_filled_state_shares": {"O": 0.94, "Si": 0.0, "Hf": 0.06, "Ga": 0.0, "Mg": 0.0}, "lowest_empty_state_shares": {"O": 0.58, "Si": 0.08, "Hf": 0.02, "Ga": 0.27, "Mg": 0.05}, "threshold_shift_V": -2.092, "largest_force_left_eV_per_angstrom": 0.079, "dopants": {"Ga": {"effective_coordination_number": 3.98, "oxygen_bond_angstrom": 1.894, "share_of_its_oxygens_on_Si": 0.62, "share_of_its_oxygens_on_Hf": 0.38}, "Mg": {"effective_coordination_number": 4.32, "oxygen_bond_angstrom": 1.989, "share_of_its_oxygens_on_Si": 0.78, "share_of_its_oxygens_on_Hf": 0.39}}, "Si_O_Si_bridges": 39, "oxygens_on_one_Si": 18, "O_O_bonds": 0}, "structure_from_the_learned_potentials": {"cell_angstrom": [10.5, 10.5, 29.0], "elements": "O O Si O Si Si Si O O O O Si O O O O O O O Si O Si O Si O Si Si O O Si O Si O O O O O Si O O Si O Si Si O O Si O O O O Si Si O O O Si O Si O O O O O O O O Si O Si Si O O O O O Hf O O Hf Hf Hf O O Hf O O O O O Hf O O Hf Hf Hf Hf O O O O O Hf O Hf O O O Hf O O O O O O O Hf Hf Hf Hf Hf O Hf Hf O O O O O O Hf O O Hf O O O Hf O O Hf O O O O Ga O Mg Mg Ga O Mg Mg O Mg O O O O O Mg", "tags": "10101110010010010110101010010010010000111011101000000100111001110110001011212111111121122221121212111121122121122222111111212111111121111221111111111111111111111", "positions_angstrom": [[3.732, 1.214, 10.223], [4.858, 1.587, 7.951], [4.995, 6.81, 9.84], [4.294, 5.002, 7.03], [10.358, 2.469, 11.454], [3.141, 0.05, 11.198], [0.674, 9.632, 15.878], [9.667, 4.363, 6.434], [8.791, 8.791, 8.577], [8.887, 3.097, 11.174], [9.619, 6.216, 8.097], [8.195, 3.984, 7.055], [4.546, 5.688, 10.957], [8.882, 0.385, 5.483], [7.023, 5.058, 6.699], [10.052, 1.144, 12.433], [2.601, 3.229, 6.218], [0.67, 0.473, 14.969], [4.267, 3.286, 12.126], [2.325, 1.642, 6.319], [1.927, 5.195, 14.211], [7.65, 1.052, 6.329], [4.352, 9.591, 11.596], [9.894, 7.629, 8.834], [5.798, 9.484, 15.537], [5.708, 5.776, 7.286], [1.197, 8.036, 6.558], [0.163, 5.67, 12.261], [0.794, 8.129, 8.155], [0.125, 5.529, 7.004], [5.94, 7.873, 10.597], [8.999, 10.402, 8.583], [2.305, 1.253, 7.922], [0.638, 8.239, 15.012], [0.942, 1.291, 5.576], [7.701, 0.554, 7.881], [5.988, 5.991, 8.874], [3.509, 1.893, 8.829], [6.979, 10.162, 11.462], [8.698, 7.227, 12.878], [5.321, 4.374, 11.567], [0.524, 9.231, 5.705], [5.847, 9.061, 11.702], [5.305, 8.125, 14.729], [0.798, 2.311, 10.211], [8.339, 3.732, 8.652], [0.594, 4.668, 13.468], [3.242, 3.494, 8.838], [4.696, 9.592, 7.395], [5.389, 7.23, 6.625], [7.774, 2.646, 6.276], [4.857, 0.524, 6.693], [4.173, 8.086, 7.302], [8.338, 5.552, 10.82], [3.883, 7.493, 8.796], [3.593, 0.827, 5.71], [7.999, 4.064, 10.226], [3.192, 5.966, 16.4], [9.433, 6.498, 11.626], [1.544, 5.079, 7.664], [6.196, 0.616, 5.795], [6.414, 3.772, 10.522], [2.184, 1.071, 19.205], [10.011, 7.46, 10.445], [0.556, 6.672, 5.937], [9.381, 0.282, 10.085], [0.764, 3.24, 12.641], [10.387, 0.167, 6.063], [2.803, 8.039, 6.442], [2.924, 4.26, 7.433], [3.927, 2.103, 13.207], [10.269, 0.291, 7.673], [4.707, 0.983, 18.52], [8.468, 1.168, 20.696], [6.072, 4.662, 21.694], [7.745, 1.961, 14.295], [1.797, 6.408, 22.67], [5.075, 6.427, 20.12], [5.084, 3.526, 15.687], [3.004, 4.031, 15.817], [6.638, 3.554, 14.525], [5.655, 9.913, 17.756], [0.158, 7.732, 18.842], [8.544, 8.336, 20.682], [9.482, 1.159, 22.448], [0.821, 4.744, 19.598], [10.104, 10.249, 18.914], [6.07, 1.161, 21.701], [8.268, 2.909, 22.795], [3.127, 8.16, 22.632], [6.96, 6.414, 21.075], [3.758, 8.05, 14.595], [6.214, 6.803, 15.112], [1.797, 9.905, 22.674], [4.033, 8.117, 20.857], [6.961, 2.91, 21.076], [1.811, 3.159, 18.791], [8.266, 6.404, 22.791], [7.737, 6.827, 19.029], [10.343, 2.653, 18.623], [1.862, 9.892, 10.609], [3.16, 8.131, 18.897], [9.484, 4.66, 22.435], [1.816, 9.627, 17.007], [5.454, 2.771, 17.785], [3.123, 1.157, 22.621], [0.046, 2.902, 21.732], [7.255, 2.661, 18.978], [6.96, 9.911, 21.079], [8.516, 4.824, 20.662], [2.707, 6.446, 20.953], [8.266, 9.905, 22.801], [0.045, 6.407, 21.735], [0.044, 9.905, 21.744], [6.07, 8.161, 21.702], [0.757, 4.655, 23.508], [4.026, 4.689, 20.837], [3.896, 1.138, 20.524], [8.896, 1.409, 18.619], [9.906, 5.927, 19.475], [7.148, 6.167, 17.096], [7.687, 4.563, 15.805], [9.482, 8.16, 22.444], [8.928, 8.611, 18.283], [3.125, 4.661, 22.62], [5.604, 7.792, 17.597], [8.942, 2.002, 16.643], [2.613, 9.767, 20.816], [5.667, 4.966, 17.847], [5.002, 2.947, 20.093], [4.086, 6.438, 18.117], [5.105, 9.766, 20.092], [0.757, 1.16, 23.517], [9.71, 3.816, 16.515], [9.624, 9.737, 16.461], [7.412, 10.021, 18.737], [3.231, 4.827, 18.991], [1.796, 2.906, 22.668], [0.756, 8.154, 23.515], [6.279, 1.134, 16.629], [1.549, 9.612, 18.965], [1.21, 3.798, 16.726], [9.149, 5.257, 17.728], [2.629, 2.96, 20.795], [8.387, 7.661, 16.554], [8.606, 0.05, 12.133], [2.881, 2.605, 14.329], [9.095, 8.284, 14.786], [0.859, 0.559, 9.508], [6.552, 0.547, 14.797], [5.968, 8.3, 13.151], [9.227, 0.833, 15.131], [1.306, 1.507, 13.577], [9.97, 4.354, 14.571], [2.225, 7.044, 14.994], [6.216, 4.794, 12.904], [3.422, 2.897, 17.443], [5.319, 1.523, 13.731], [2.913, 0.958, 12.564], [8.268, 9.983, 13.953], [6.934, 6.574, 13.273]]}, "structure_after_r2SCAN": {"cell_angstrom": [10.5, 10.5, 29.0], "elements": "O O Si O Si Si Si O O O O Si O O O O O O O Si O Si O Si O Si Si O O Si O Si O O O O O Si O O Si O Si Si O O Si O O O O Si Si O O O Si O Si O O O O O O O O Si O Si Si O O O O O Hf O O Hf Hf Hf O O Hf O O O O O Hf O O Hf Hf Hf Hf O O O O O Hf O Hf O O O Hf O O O O O O O Hf Hf Hf Hf Hf O Hf Hf O O O O O O Hf O O Hf O O O Hf O O Hf O O O O Ga O Mg Mg Ga O Mg Mg O Mg O O O O O Mg", "tags": "10101110010010010110101010010010010000111011101000000100111001110110001011212111111121122221121212111121122121122222111111212111111121111221111111111111111111111", "positions_angstrom": [[3.731, 1.221, 10.215], [4.858, 1.587, 7.951], [5.036, 6.876, 9.827], [4.294, 5.002, 7.03], [10.408, 2.594, 11.34], [3.149, 0.082, 11.224], [0.718, 9.83, 15.739], [9.667, 4.363, 6.434], [8.791, 8.791, 8.577], [8.918, 3.218, 11.156], [9.619, 6.216, 8.097], [8.195, 3.984, 7.055], [4.583, 5.802, 10.97], [8.882, 0.385, 5.483], [7.023, 5.058, 6.699], [10.126, 1.285, 12.325], [2.601, 3.229, 6.218], [0.714, 0.678, 14.856], [4.241, 3.393, 12.018], [2.325, 1.642, 6.319], [1.985, 5.378, 14.029], [7.65, 1.052, 6.329], [4.362, 9.608, 11.548], [9.894, 7.629, 8.834], [5.831, 9.67, 15.378], [5.708, 5.776, 7.286], [1.197, 8.036, 6.558], [0.172, 5.734, 12.135], [0.794, 8.129, 8.155], [0.125, 5.529, 7.004], [5.997, 7.988, 10.48], [8.999, 10.402, 8.583], [2.305, 1.253, 7.922], [0.684, 8.443, 14.865], [0.942, 1.291, 5.576], [7.701, 0.554, 7.881], [5.988, 5.991, 8.874], [3.509, 1.893, 8.829], [6.982, 10.307, 11.364], [8.715, 7.278, 12.841], [5.339, 4.461, 11.535], [0.524, 9.231, 5.705], [5.894, 9.166, 11.604], [5.322, 8.307, 14.595], [0.732, 2.391, 10.02], [8.339, 3.732, 8.652], [0.681, 4.754, 13.318], [3.242, 3.494, 8.838], [4.696, 9.592, 7.395], [5.389, 7.23, 6.625], [7.774, 2.646, 6.276], [4.857, 0.524, 6.693], [4.173, 8.086, 7.302], [8.319, 5.649, 10.746], [3.883, 7.493, 8.796], [3.593, 0.827, 5.71], [7.996, 4.139, 10.206], [3.24, 6.229, 16.209], [9.422, 6.563, 11.582], [1.544, 5.079, 7.664], [6.196, 0.616, 5.795], [6.416, 3.83, 10.49], [2.182, 1.363, 19.025], [10.03, 7.532, 10.431], [0.556, 6.672, 5.937], [9.385, 0.283, 10.079], [0.913, 3.37, 12.427], [10.387, 0.167, 6.063], [2.803, 8.039, 6.442], [2.924, 4.26, 7.433], [3.939, 2.242, 13.145], [10.269, 0.291, 7.673], [4.711, 1.246, 18.347], [8.493, 1.463, 20.502], [6.096, 4.952, 21.501], [7.791, 2.049, 14.078], [1.822, 6.699, 22.478], [5.102, 6.712, 19.933], [5.131, 3.749, 15.544], [3.066, 4.286, 15.676], [6.718, 3.652, 14.441], [5.654, 10.158, 17.604], [0.171, 7.996, 18.68], [8.561, 8.654, 20.493], [9.507, 1.45, 22.256], [0.841, 4.992, 19.489], [10.127, 10.534, 18.733], [6.095, 1.452, 21.508], [8.293, 3.2, 22.602], [3.151, 8.45, 22.439], [6.984, 6.705, 20.883], [3.78, 8.293, 14.391], [6.165, 6.971, 15.04], [1.822, 10.196, 22.481], [4.07, 8.405, 20.677], [6.985, 3.201, 20.883], [1.822, 3.441, 18.614], [8.291, 6.694, 22.598], [7.776, 7.083, 18.873], [10.33, 2.951, 18.358], [1.835, 9.958, 10.669], [3.208, 8.426, 18.716], [9.509, 4.95, 22.243], [1.86, 9.843, 16.86], [5.469, 3.026, 17.642], [3.147, 1.448, 22.429], [0.07, 3.192, 21.539], [7.285, 2.941, 18.788], [6.985, 10.202, 20.886], [8.537, 5.092, 20.473], [2.736, 6.739, 20.769], [8.29, 10.196, 22.608], [0.069, 6.698, 21.542], [0.069, 10.196, 21.551], [6.094, 8.452, 21.51], [0.782, 4.945, 23.315], [4.048, 4.981, 20.649], [3.917, 1.435, 20.348], [8.901, 1.658, 18.429], [9.933, 6.17, 19.289], [7.202, 6.379, 16.951], [7.768, 4.792, 15.595], [9.507, 8.45, 22.251], [8.948, 8.873, 18.121], [3.149, 4.952, 22.427], [5.65, 8.051, 17.46], [8.913, 2.212, 16.442], [2.653, 10.061, 20.633], [5.692, 5.222, 17.674], [5.032, 3.235, 19.891], [4.115, 6.724, 17.935], [5.144, 10.046, 19.9], [0.782, 1.45, 23.325], [9.766, 4.001, 16.401], [9.668, 9.938, 16.314], [7.434, 10.295, 18.554], [3.24, 5.128, 18.805], [1.821, 3.197, 22.476], [0.78, 8.445, 23.323], [6.297, 1.363, 16.454], [1.568, 9.897, 18.809], [1.268, 4.108, 16.585], [9.19, 5.506, 17.541], [2.671, 3.24, 20.61], [8.39, 7.897, 16.393], [8.642, 0.189, 12.025], [2.896, 2.784, 14.241], [9.159, 8.448, 14.653], [0.857, 0.583, 9.512], [6.579, 0.707, 14.656], [6.053, 8.404, 13.043], [9.275, 1.008, 14.962], [1.345, 1.688, 13.472], [10.082, 4.328, 14.407], [2.264, 7.253, 14.786], [6.25, 4.878, 12.85], [3.449, 3.177, 17.31], [5.349, 1.698, 13.631], [2.965, 1.033, 12.559], [8.371, 10.094, 13.791], [6.959, 6.654, 13.282]]}, "run_times": ["melt and quench of 2 cells with the learned potential PET-MAD, 64 runs (161 atoms): 2,047 to 5,762 s each on 4 vCPUs (AMD EPYC, Intel Xeon).", "r²SCAN relaxation, 128 runs (161 atoms): 95 to 1,109 s each on 16 vCPUs (AMD EPYC, Intel Xeon).", "HSE06 single point, 4 runs (161 atoms): 437 to 727 s each on 16 vCPUs (AMD EPYC, Intel Xeon)."]}